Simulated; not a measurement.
{"formula": "Na2NiVF7", "space_group": "Imma", "property": "electronic permittivity and Born charges", "method": {"name": "HSE06 perturbation theory, with the ions held, on the structure from r²SCAN+U (U = 2.4 eV on Ni and 1 eV on V), in its magnetic order", "program": "dft", "known_error": "In our tests of HSE06 on 15 magnetic insulators, beside four in which it gave no value or didn't finish, the electronic permittivity was typically 6% from the measured one, and no crystal's mean error was much over 10%, except in two compounds of Eu, whose values were 20 and 51% too high."}, "notes": ["The indices and the reflectance, at normal incidence, hold well below the gap and above the vibrations, and the polarisability is by Clausius and Mossotti's relation. A single permittivity is a mean over directions, and the single index and the reflectance follow from the mean electronic permittivity. The principal indices are listed lowest first, and the birefringence is their spread.", "Tensors have x along a and y in the plane of a and b, and a Born tensor is that of the atom at its site's listed position, with a row for each direction of the field. An element's sites are numbered in the structure's order.", "The structure's stability wasn't tested in HSE06.", "The remaining notes are on the crystal's structure and ground state.", "In our tests on five chlorides and bromides, the gap in r²SCAN with a U was up to 1.5 eV too narrow. We have tested no fluoride, whose gap may be several eV too narrow.", "r²SCAN+U can choose the wrong magnetic order, or give one to a crystal that really has none."], "structure": {"cell": {"a": 7.221, "b": 10.253, "c": 7.434}, "sites": [["Na", "4a", 0, 0, 0], ["Na", "4c", 0.25, 0.25, 0.25], ["Ni", "4d", 0.25, 0.25, 0.75], ["V", "4b", 0, 0, 0.5], ["F", "4e", 0, 0.25, 0.8518], ["F", "8h", 0, 0.0913, 0.2691], ["F", "16j", 0.2014, 0.1167, 0.5608]], "relaxed_in": "r²SCAN+U (U = 2.4 eV on Ni and 1 eV on V)", "starting_structure": "a calculated one from the Materials Project"}, "values": {"electronic_permittivity": 2.13, "refractive_index": 1.46, "principal_refractive_indices": [1.446, 1.465, 1.466], "birefringence": 0.02, "reflectance_below_the_gap": 0.035, "electronic_polarisability_Å3_per_formula_unit": 8.98, "electronic_permittivity_tensor": [[2.15, 0, 0], [0, 2.15, 0], [0, 0, 2.09]], "born_charges_e": [{"site": "Na1", "mean": 1.12, "tensor": [[1.2, 0, 0], [0, 1.0, -0.08], [0, -0.01, 1.17]]}, {"site": "Na2", "mean": 1.13, "tensor": [[1.07, 0, -0.12], [0, 1.19, 0], [-0.19, 0, 1.13]]}, {"site": "Ni", "mean": 2.13, "tensor": [[2.16, 0, 0.2], [0, 2.16, 0], [0.05, 0, 2.07]]}, {"site": "V", "mean": 3.17, "tensor": [[3.29, 0, 0], [0, 3.33, -0.09], [0, 0.11, 2.9]]}, {"site": "F1", "mean": -1.07, "tensor": [[-1.63, 0, 0], [0, -0.77, 0], [0, 0, -0.81]]}, {"site": "F2", "mean": -1.05, "tensor": [[-0.75, 0, 0], [0, -0.99, 0.3], [0, 0.3, -1.43]]}, {"site": "F3", "mean": -1.09, "tensor": [[-1.14, -0.45, -0.26], [-0.49, -1.23, -0.37], [-0.28, -0.38, -0.9]]}]}, "ground_state": {"method": "r²SCAN+U", "program": "dft", "energy_above_hull_meV_per_atom": 7, "magnetic_order": "ferrimagnetic"}, "run_times": {"this_property": ["HSE06 single point (22 atoms, 16 k-points, spin-polarised): 4.9 min on 16 vCPUs (Intel Xeon).", "HSE06 DFPT permittivity and Born charges with their ground state (22 atoms, 16 k-points, further k-points of its own for the field's response, spin-polarised): 4.1 min on 32 vCPUs (Intel Xeon).", "Together these used 3.5 vCPU-hours."]}}